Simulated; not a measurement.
{"formula": "SrCa5Mg3", "space_group": "P6_3/mcm", "property": "optical response and colour of a metal", "method": {"name": "r²SCAN", "program": "dft", "known_error": "In our tests on 21 metals, its reflectance near 633 nm missed the measured one by 4 percentage points in the median, but by 19 to 28 in copper, TiN and AuAl₂, and in an earlier test by 38 in VN."}, "notes": ["The spectrum is that of independent particles, without local fields or spin–orbit coupling. The free electrons' damping isn't calculated, but taken as 0.1 eV. The transitions between bands are smeared by 0.1 eV, and their lifetimes, which would smooth peaks and dips, are left out.", "A reflectance is a flat surface's at normal incidence, and the colour is that of its mirror reflection in daylight. They and ε are means over polarisations. The film is free-standing and has that mean ε, and the sunlight is AM1.5G. The sphere is far smaller than the wavelength, and a value for a range is a mean over photon energy. The dip is the lowest clear local minimum from 390 to 750 nm, and its place is only rough.", "The lowest plasmon is taken as the first energy at which ε₁ rises through zero with an ε₂ under 2, or under 5 if that zero is sharp. The strongest peak of energy loss can lie far higher. Over 8 eV ε₁ often grazes zero, so the plasmon can be many eV wide, and another zero could have counted. Its energy hasn't been tested against measurement."], "structure": {"cell": {"a": 10.222, "c": 7.274}, "sites": [["Sr", "2b", 0, 0, 0], ["Ca", "4d", "1/3", "2/3", 0], ["Ca", "6g", 0.3385, 0, 0.25], ["Mg", "6g", 0.6657, 0, 0.25]], "relaxed_in": "r²SCAN", "starting_structure": "a calculated one from the Alexandria database"}, "values": {"unscreened_plasma_energy_of_free_electrons_eV": 3.12, "least_unscreened_plasma_energy_over_polarisations_eV": 2.93, "polarisation_of_plasmon_and_onset": "along c", "lowest_plasmon_eV": 9.12, "interband_onset_eV": null, "reflectance_percent": {"450 nm": 59, "550 nm": 62, "633 nm": 75, "650 nm": 77}, "permittivity_at_633_nm": {"ε1": -7.6, "ε2": 3.7}, "dip_in_reflectance": {"wavelength_nm": 390, "reflectance_percent": 43}, "interband_ε2": {"0.5 eV": 101, "0.75 eV": 37, "1 eV": 17, "1.25 eV": 11, "1.5 eV": 7.2, "2 eV": 3.6, "3 eV": 3.3, "5 eV": 3.1}, "plasmonic_quality_−ε1/ε2_at_633_nm": 2.0, "colour_CIELAB": {"L*": 84, "a*": 2, "b*": 5, "C*": 5}, "sunlight_absorbed_by_an_opaque_piece_percent": 25, "daylight_through_a_10_nm_film_percent": 58, "width_of_hyperbolic_range_eV": 0.0, "absorption_of_a_small_sphere_in_water_um2_per_um3": {"400 to 700 nm": 58, "700 to 1350 nm": 4.5}, "mean_interband_ε2_from_800_to_2500_nm": 28}, "ground_state": {"method": "r²SCAN", "program": "dft", "energy_above_hull_meV_per_atom": 60, "magnetic_order": "none"}, "notes_on_the_results": {"notes": ["The free electrons' plasma energy is 3.12 eV (2.9 across c and 3.5 along c). The plasmon is given for light polarised along c, where the crystal conducts best. That polarisation's ε₁ first rises through zero at 4.83 eV, but with an ε₂ of 2.3 that is too damped to count as a plasmon. With such a loss a zero counts only if its width is under a fifth of its energy, and this one's width is 3.26 eV. The lowest zero that is sharp, or has little loss, is the plasmon at 9.12 eV.", "Up to 8 eV, the mean ε₂ of the transitions between bands has local peaks of 5.1 at 2.3 eV and 3.2 at 5.1 eV. For light polarised along c, the ε₂ of the transitions between bands is already over 1 at 0.3 eV, the lowest energy that is looked at, so no onset is given. A clear window, in which it stays under 1 just above the plasmon, is looked for only where the plasmon lies under 5 eV.", "At 633 nm, by axis, ε is −6.3 + 3.9i across c and −10 + 3.3i along c. Depending on the polarisation, it reflects 70% across c and 84% along c, a contrast of 14 points.", "Between 0.5 and 5 eV, a small sphere of it in water absorbs with its most prominent peak at 3.86 eV, where its cross-section for each volume is 116 μm² per μm³ and ε is −2.0 + 2.6i. The sphere's plasmon needs ε₁ near −3.5 and a small ε₂.", "From 4.83 eV to 4.91 eV, ε₁ is negative for one polarisation and positive for another. But to count as hyperbolic it has to be larger in size than ε₂ in both, and no such range is 0.05 eV wide. Within that stretch it comes nearest at 4.88 eV, where ε is −0.29 + 2.9i across c and 0.04 + 2.6i along c."]}, "run_times": {"this_property": ["r²SCAN single point with independent-particle optics (18 atoms, 150 k-points, 324 bands, k·p interpolation between the k-points): 4.0 min on 4 vCPUs (AMD EPYC)."]}}